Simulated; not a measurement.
{"formula": "Cr4Ir5Zn", "space_group": "P4/mmm", "property": "magnetic moments under pressure", "method": {"name": "r²SCAN, from cells of slightly less and more volume with the shape and atoms relaxed, at 0 K", "program": "dft", "known_error": "In our tests of r²SCAN on three strongly magnetic metals, the net moment's fall with pressure was within 12% of the measured one in two of them, but three times too small in YFe₂, and in 29 crystals whose d ln m/d ln V was 1 or more, another meta-GGA found no magnetic order in half, and typically differed by a factor of two in the rest."}, "notes": ["r²SCAN can give V, Cr or Mn moments that are too large, or that the real metal lacks, and may then make it far too soft. In one test, on ten metals in which a third or more of the atoms were of those elements and had at least 1 μB, three bulk moduli were 24 to 43% below the measured ones, and the rest within 18%.", "The values leave out spin–orbit coupling.", "The remaining notes are on the crystal's structure and ground state.", "r²SCAN puts the magnetic metals Cr, Fe and Co too low in energy beside many of their compounds, so one that has been made can seem unstable, most of all where that element is among its competing phases.", "r²SCAN can give a metal moments that are too large, or that the real one lacks, and can choose the wrong order.", "r²SCAN's large moments on Cr made several metals' volumes over 5% too large in our tests."], "structure": {"cell": {"a": 2.736, "c": 18.165}, "sites": [["Cr", "2g", 0, 0, 0.1006], ["Cr", "2g", 0, 0, 0.3029], ["Ir", "1c", 0.5, 0.5, 0], ["Ir", "2h", 0.5, 0.5, 0.2013], ["Ir", "2h", 0.5, 0.5, 0.3987], ["Zn", "1b", 0, 0, 0.5]], "relaxed_in": "r²SCAN", "starting_structure": "a calculated one from the Alexandria database"}, "values": {"log_moment_slope_with_log_volume": 1.73, "hydrostatic_bulk_modulus_GPa": 227}, "ground_state": {"method": "r²SCAN", "program": "dft", "energy_above_hull_meV_per_atom": 17, "magnetic_order": "antiferromagnetic"}, "notes_on_the_results": {"notes": ["With 2% less and more volume (steps of 0.02 in ln V), and the shape and atoms relaxed, in the same magnetic order, the pressure changes by +4.74 and −4.33 GPa, which is a bulk modulus of 227 GPa. Each 1% of volume changes a by 0.32% and c by 0.36%.", "The integral of the spin density's size, which is 1.19 μB per atom, changes by −3.56% when squeezed and by +3.34% when stretched, so d ln m/d ln V is 1.73."]}, "run_times": {"this_property": ["r²SCAN relaxation in a fixed cell, 5 runs (20 atoms, 324 k-points, spin-polarised): from 24 s (3 steps) to 27 s (2 steps) on 16 vCPUs (AMD EPYC), summing to 2.1 min."]}}